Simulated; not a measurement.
{"material": "amorphous Sn₅₈Al₂₁In₂₁ oxide", "family": "amorphous oxide semiconductors", "design": {"base": "Sn", "second": "In", "second_percent": 21, "third": "Al", "third_percent": 21, "fourth": null, "fourth_percent": 0}, "nominal_atomic_percent": {"Al": 7.53, "In": 7.53, "O": 64.16, "Sn": 20.79}, "method": "One cell of this glass, which learned potentials quenched from the melt and DFT then relaxed. One cell's values scatter about the glass's. Springs kept the hot anions from pairing. So fast a quench leaves more disorder than a real glass has, and the composition may really crystallise or unmix. VASP then calculated the cells in r²SCAN+rVV10 at one k-point, without spin. A cell counts as relaxed if no force is over 0.15 eV/Å. A learned potential proposes how the ions follow a strain or a field, and directions in which it slides are pinned. That can leave one cell's modulus a fifth too high. The moduli are Voigt's averages, an upper bound. Neighbours are counted within 1.32 times the cation's usual distance to its three nearest anions, and their means are over the cations. The mean bond length averages each kind of bond's median. The formation energy is from the elements' crystals and molecules, whose runs had their own cutoff and k-meshes, with no correction. The electrons' responses are plain r²SCAN's. ε∞ is from our DFT code, by perturbation theory on a 3×3×3 mesh, with the cells as VASP had relaxed them. The ions' part of κ is VASP's, with Born charges from a finite field at one k-point. The spectrum is VASP's, of independent electrons on a 3×3×3 mesh, with the empty bands raised by HSE06's shift. Tauc's line is fitted where α is 30,000 to 200,000 per cm, and no gap is given where it ends well below the cells' lowest transitions. The index is at 633 nm, from our DFT code's ε∞, with that spectrum's dispersion.", "check_against_measurements": {"summary": "Against measurements on dense films and bulk glasses of oxides and oxynitrides, this method's mean error, and its root-mean-square error in a change, were: density 1% low and 5% (45 cases); Young's modulus 18% low and 21% (29 cases); index 1% high and 3% (34 cases); dielectric constant κ 3% low and 37% (76 cases); Tauc gap 13% low and 23% (31 cases, and 1 with no value). Over amorphous materials of all sorts, they were 1% high and 2% for 50 bond lengths, and 1% high and 13% for 53 coordination numbers. No formation energy or thermal conductivity was compared. Those cases had ε∞ from VASP's finite field at one k-point, so the index and κ with our DFT code's ε∞ haven't been compared with measurements.", "properties": {"density": {"bar": "met", "least_change_taken_as_resolved": "12%"}, "Young's modulus": {"bar": "missed, with an error in a change of 21% (23% among films), against a bar of 11% and 64% for predicting no change", "least_change_taken_as_resolved": "26%"}, "refractive index": {"bar": "missed, with an error in a change of 4.1% among films, against a bar of 3.5% and 19% for predicting no change", "least_change_taken_as_resolved": "7%"}, "dielectric constant κ": {"bar": "missed, with an error in a change of 37% (45% among films), against a bar of 15% and 90% for predicting no change", "least_change_taken_as_resolved": "57%"}, "mean bond length": {"bar": "missed, with an error in a change of 2.7% among films, against a bar of 2% and 22% for predicting no change", "least_change_taken_as_resolved": "4%"}, "mean coordination number": {"bar": "missed, with an error in a change of 13% (15% among films), against a bar of 10% and 69% for predicting no change", "least_change_taken_as_resolved": "17%"}}}, "atoms_in_the_cell": {"Al": 7, "In": 7, "O": 63, "Sn": 21}, "density_g_per_cm3": 6.024, "youngs_modulus_gpa": 146.832, "mean_coordination": 5.543, "mean_bond_length_angstrom": 2.041, "formation_energy_ev_per_atom": -2.036, "static_dielectric_constant": 12.353, "refractive_index": 2.027, "bulk_modulus_gpa": 128.722, "shear_modulus_gpa": 56.048, "electronic_dielectric_constant": 3.948, "hse06_gap_between_levels_at_gamma_ev": 2.706, "failures": [], "structure_from_the_learned_potential": {"cubic_cell_side_angstrom": 10.761, "positions_angstrom": {"Al": [[8.196, 1.09, 4.433], [0.544, 1.918, 5.449], [5.773, 2.302, 4.154], [8.894, 2.214, 7.491], [1.012, 5.208, 9.499], [6.543, 5.94, 9.965], [9.855, 2.18, 2.529]], "In": [[9.306, 0.44, 10.45], [1.207, 0.703, 8.294], [5.604, 7.686, 7.191], [5.431, 9.272, 3.649], [6.671, 0.99, 1.652], [2.527, 7.182, 3.49], [9.066, 3.861, 0.036]], "O": [[3.642, 10.036, 4.437], [6.629, 7.376, 0.296], [0.422, 1.391, 10.109], [2.491, 6.278, 9.251], [1.055, 9.52, 7.523], [0.721, 2.524, 1.948], [2.723, 3.983, 1.607], [1.095, 0.483, 4.732], [0.199, 4.603, 0.216], [7.096, 8.852, 8.738], [2.935, 0.595, 9.754], [5.413, 5.616, 2.418], [4.73, 3.106, 8.091], [6.483, 6.174, 6.182], [5.185, 4.781, 10.445], [2.915, 1.154, 7.109], [8.714, 2.056, 1.033], [3.261, 4.902, 6.856], [5.439, 2.491, 2.429], [10.607, 1.772, 7.067], [10.758, 6.883, 9.608], [1.804, 8.832, 10.26], [0.382, 4.815, 7.871], [2.858, 8.785, 2.206], [7.519, 5.048, 0.588], [1.397, 7.139, 6.632], [1.792, 5.326, 4.022], [9.454, 7.112, 6.996], [0.153, 9.552, 1.943], [9.252, 9.527, 7.359], [5.316, 6.306, 8.671], [8.932, 3.538, 8.786], [4.798, 1.532, 5.409], [2.245, 3.757, 9.578], [8.34, 0.953, 8.677], [5.495, 0.341, 7.804], [2.468, 0.541, 1.648], [6.068, 9.434, 5.993], [9.298, 7.426, 1.741], [1.309, 6.599, 1.729], [1.775, 3.182, 5.59], [9.676, 4.15, 2.586], [7.142, 8.27, 3.005], [8.323, 3.694, 6.43], [9.142, 0.563, 3.03], [7.926, 10.071, 1.014], [6.577, 0.472, 3.762], [5.211, 9.989, 1.588], [3.755, 8.716, 7.279], [9.227, 9.223, 4.703], [9.959, 2.402, 4.408], [8.066, 6.173, 8.955], [7.5, 2.726, 4.019], [1.154, 8.507, 4.371], [8.069, 1.11, 6.167], [4.46, 7.336, 4.34], [6.222, 0.665, 10.367], [4.938, 3.865, 4.757], [9.788, 9.18, 10.178], [7.611, 5.608, 3.779], [10.174, 5.242, 5.454], [4.154, 2.416, 0.192], [4.483, 8.994, 9.945]], "Sn": [[3.301, 9.824, 0.524], [4.185, 10.507, 6.307], [6.295, 9.313, 10.658], [1.787, 10.165, 3.297], [8.83, 4.171, 4.48], [9.158, 5.17, 7.483], [1.34, 5.181, 6.059], [7.419, 10.409, 7.35], [0.898, 4.664, 2.195], [9.013, 9.253, 2.735], [4.687, 4.01, 1.424], [4.731, 1.45, 9.277], [9.079, 7.991, 8.756], [10.631, 8.592, 5.982], [2.171, 8.054, 8.352], [5.652, 5.721, 4.488], [2.072, 2.223, 0.394], [7.45, 6.525, 1.97], [0.274, 7.955, 0.607], [3.698, 2.972, 6.259], [3.893, 4.85, 8.863]]}}, "structure_relaxed_by_dft": {"cubic_cell_side_angstrom": 10.74, "positions_angstrom": {"Al": [[8.193, 1.099, 4.428], [0.535, 1.906, 5.439], [5.767, 2.287, 4.149], [8.871, 2.214, 7.481], [1.006, 5.189, 9.472], [6.525, 5.93, 9.947], [9.836, 2.174, 2.521]], "In": [[9.288, 0.441, 10.435], [1.197, 0.702, 8.28], [5.614, 7.668, 7.172], [5.427, 9.268, 3.654], [6.673, 0.998, 1.648], [2.539, 7.162, 3.488], [9.051, 3.861, 0.039]], "O": [[3.621, 10.02, 4.428], [6.61, 7.365, 0.297], [0.413, 1.392, 10.093], [2.485, 6.254, 9.235], [1.055, 9.501, 7.505], [0.724, 2.514, 1.95], [2.717, 3.99, 1.603], [1.057, 0.451, 4.734], [0.21, 4.594, 0.215], [7.086, 8.834, 8.72], [2.93, 0.585, 9.727], [5.389, 5.615, 2.417], [4.726, 3.094, 8.072], [6.51, 6.147, 6.175], [5.174, 4.772, 10.428], [2.895, 1.157, 7.09], [8.692, 2.058, 1.035], [3.25, 4.886, 6.844], [5.432, 2.49, 2.426], [10.581, 1.776, 7.056], [0.0, 6.865, 9.577], [1.806, 8.806, 10.246], [0.362, 4.799, 7.849], [2.86, 8.756, 2.199], [7.498, 5.039, 0.59], [1.395, 7.122, 6.62], [1.808, 5.302, 4.018], [9.429, 7.104, 6.97], [0.151, 9.541, 1.933], [9.241, 9.519, 7.341], [5.303, 6.292, 8.649], [8.885, 3.537, 8.77], [4.792, 1.52, 5.401], [2.237, 3.734, 9.546], [8.319, 0.952, 8.662], [5.483, 0.334, 7.791], [2.457, 0.541, 1.647], [6.064, 9.412, 5.97], [9.278, 7.402, 1.725], [1.294, 6.592, 1.739], [1.768, 3.165, 5.568], [9.658, 4.149, 2.574], [7.126, 8.255, 2.999], [8.314, 3.687, 6.407], [9.127, 0.561, 3.021], [7.917, 10.048, 1.015], [6.57, 0.478, 3.76], [5.2, 9.976, 1.587], [3.753, 8.69, 7.267], [9.199, 9.19, 4.695], [9.929, 2.394, 4.4], [8.042, 6.175, 8.941], [7.488, 2.729, 4.004], [1.145, 8.477, 4.351], [8.048, 1.118, 6.158], [4.465, 7.327, 4.364], [6.223, 0.669, 10.343], [4.933, 3.855, 4.758], [9.771, 9.164, 10.156], [7.594, 5.6, 3.767], [10.16, 5.256, 5.416], [4.144, 2.411, 0.196], [4.475, 8.983, 9.913]], "Sn": [[3.296, 9.803, 0.525], [4.166, 10.479, 6.302], [6.283, 9.297, 10.639], [1.778, 10.141, 3.286], [8.817, 4.175, 4.466], [9.118, 5.168, 7.468], [1.333, 5.168, 6.046], [7.404, 10.389, 7.331], [0.9, 4.66, 2.199], [8.994, 9.232, 2.727], [4.677, 4.005, 1.427], [4.722, 1.443, 9.264], [9.067, 7.98, 8.734], [10.615, 8.577, 5.965], [2.171, 8.033, 8.339], [5.648, 5.71, 4.487], [2.063, 2.22, 0.392], [7.432, 6.516, 1.968], [0.273, 7.937, 0.604], [3.69, 2.962, 6.245], [3.888, 4.835, 8.844]]}}, "run_times": ["r²SCAN response to a field in our DFT code, 4 runs (98 to 103 atoms): 26 to 28 s each on one H100."]}